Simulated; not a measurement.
{"formula": "Sc6CuSb2", "space_group": "P-62m", "property": "Mössbauer parameters", "of": {"nucleus": "121Sb"}, "method": {"name": "r²SCAN", "program": "dft", "known_error": "In our tests its isomer shifts missed 16 measured ones by 0.5 mm/s on average, and its quadrupole couplings missed 83 measured ones of various elements, three of them Sb's, by 10% in the median."}, "notes": ["The parameters are for atoms at rest. Velocities are for the γ ray of 37.13 keV. The coupling is eQVzz, for the ground level's tabulated quadrupole moment Q of −543 mb (Stone, IAEA, INDC(NDS)-0833, 2021).", "The hyperfine field rests on the calculated magnetic order, leaves out its orbital and dipolar parts, and isn't given as a value. At Sb in Pd₂MnSb it was 15% too large (Phys. Rev. C 13, OSTI 7362589).", "The isomer shift is against InSb, from the density at the nucleus by a straight line that is fitted to the measured shifts of 16 sites. In our tests that line put InSb itself at +0.47 mm/s, and not at zero. How well it ranks similar crystals hasn't been tested.", "Spin–orbit coupling is left out, which can move the gradients at and beside Sb. In our tests it moved some heavy elements' by next to nothing, and Bi's in Bi₂Se₃ by over half.", "The gradients are those of the magnetic state, whose order, uneven filling of the orbitals or slight distortion can give a site a gradient or an asymmetry that the structure's symmetry forbids.", "The remaining notes are on the crystal's structure and ground state.", "r²SCAN can give a metal moments that are too large, or that the real one lacks, and can choose the wrong order."], "values": {"sites": {"Sb": {"isomer_shift_mm_per_s": 1.84, "quadrupole_coupling_mm_per_s": 0.26, "Vzz_1e21_V_per_m2": -0.6, "asymmetry": 0, "Vzz_axis": "along c", "contact_hyperfine_field_T": null}}}, "structure": {"cell": {"a": 7.668, "c": 3.951}, "sites": [["Sc", "3f", 0.4022, 0, 0], ["Sc", "3g", 0.7616, 0, 0.5], ["Cu", "1a", 0, 0, 0], ["Sb", "2d", "1/3", "2/3", 0.5]], "relaxed_in": "r²SCAN", "starting_structure": "a calculated one from the Alexandria database"}, "ground_state": {"method": "r²SCAN", "program": "dft", "energy_above_hull_meV_per_atom": 22, "magnetic_order": "ferromagnetic"}, "notes_on_the_results": {"notes": ["At Sb the calculation gives a contact hyperfine field of −4.6 T, counted as positive along the crystal's net spin moment.", "By Löwdin's projections, Sb's valence shell holds 1.57 s and 4.14 p electrons, of which the p orbital along the axis of Vzz holds 1.37 electrons, and the two across it 1.39 each on average. These counts move charge from anions to cations, so they compare only between sites with like neighbours, and to about 0.03 electron. In our tests an imbalance of under 0.2 electron followed the gradient poorly. In a few test crystals an s electron was worth about −19 mm/s of shift, and a p electron +1."]}, "run_times": {"this_property": ["r²SCAN single point with electric field gradients, 2 runs (9 atoms, spin-polarised): 68 s (1,296 k-points) and 1.7 min (2,541 k-points) on 16 vCPUs (AMD EPYC).", "r²SCAN single point (9 atoms, 624 k-points, spin-polarised): 3.0 min on 4 vCPUs (AMD EPYC).", "Together these used 57 vCPU-minutes."]}}